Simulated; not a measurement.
{"formula": "CaCu2O2", "space_group": "I4_1/amd", "property": "infrared spectrum", "method": {"name": "r²SCAN, from the harmonic vibrations at Γ and the Born charges", "program": "dft", "known_error": "In our tests of r²SCAN on 200 measured infrared and Raman lines of 41 crystals, half of the frequencies were within 1.6% and nine in ten within 7%, soft ones worst, but no intensity was compared with a measurement."}, "notes": ["Only a few kinds of bond are examined in naming a mode's motion, so it may also stretch others.", "The lines are at their harmonic, transverse frequencies. Stability away from Γ wasn't calculated. Intensities are areas, averaged over directions and for a mole of the formula as it's written. A relative one has the largest as 100, and is null where symmetry forbids the line. Brackets give the direction of the field that is absorbed. Only the main shares of the kinetic energy are given.", "The remaining notes are on the crystal's structure and ground state.", "r²SCAN binds monovalent Cu in oxides too weakly against divalent Cu and the metal, by about 0.1 eV for each Cu atom in our test against measurement. So it makes Cu₂O unstable against CuO and Cu, though the real one is stable.", "r²SCAN puts Cu's and Ag's filled d levels too high, so such a compound's gap is typically 0.8 to 1.5 eV too narrow, and can close."], "caution": "Some of these results are doubtful; see the notes after them.", "values": {"infrared_active_lines": 8, "strongest_line_cm-1": 613, "its_intensity_km_per_mol": 647, "total_intensity_km_per_mol": 2193, "highest_polar_longitudinal_frequency_cm-1": 686, "lines": [{"frequency_cm-1": 57, "symmetry": "Eu (⊥ c)", "relative_intensity": 5, "raman_active": false, "kinetic_energy": "Cu 85%"}, {"frequency_cm-1": 82, "symmetry": "Eg", "relative_intensity": null, "raman_active": true, "kinetic_energy": "O 69%, Ca 31%"}, {"frequency_cm-1": 99, "symmetry": "B2u", "relative_intensity": null, "raman_active": false, "kinetic_energy": "Cu 98%"}, {"frequency_cm-1": 110, "symmetry": "Eu (⊥ c)", "relative_intensity": 21, "raman_active": false, "kinetic_energy": "Cu 49%, O 37%"}, {"frequency_cm-1": 121, "symmetry": "Eu (⊥ c)", "relative_intensity": 77, "raman_active": false, "kinetic_energy": "Ca 44%, Cu 38%, O 18%"}, {"frequency_cm-1": 135, "symmetry": "A1u", "relative_intensity": null, "raman_active": false, "kinetic_energy": "Cu 100%"}, {"frequency_cm-1": 138, "symmetry": "B1u", "relative_intensity": null, "raman_active": false, "kinetic_energy": "Cu 100%"}, {"frequency_cm-1": 149, "symmetry": "A2u (∥ c)", "relative_intensity": 0, "raman_active": false, "kinetic_energy": "Cu 75%, Ca 20%"}, {"frequency_cm-1": 186, "symmetry": "Eg", "relative_intensity": null, "raman_active": true, "kinetic_energy": "Ca 69%, O 31%"}, {"frequency_cm-1": 216, "symmetry": "B2u", "relative_intensity": null, "raman_active": false, "kinetic_energy": "Cu 80%, O 20%"}, {"frequency_cm-1": 219, "symmetry": "Eu (⊥ c)", "relative_intensity": 13, "raman_active": false, "kinetic_energy": "O 58%, Cu 34%"}, {"frequency_cm-1": 283, "symmetry": "B1g", "relative_intensity": null, "raman_active": true, "kinetic_energy": "Ca 98%"}, {"frequency_cm-1": 287, "symmetry": "A2u (∥ c)", "relative_intensity": 31, "raman_active": false, "kinetic_energy": "Ca 58%, Cu 37%"}, {"frequency_cm-1": 485, "symmetry": "Eg", "relative_intensity": null, "raman_active": true, "kinetic_energy": "O 100%", "motion": "stretches Cu–O"}, {"frequency_cm-1": 565, "symmetry": "A1g", "relative_intensity": null, "raman_active": true, "kinetic_energy": "O 100%", "motion": "stretches Cu–O"}, {"frequency_cm-1": 572, "symmetry": "B1g", "relative_intensity": null, "raman_active": true, "kinetic_energy": "O 98%", "motion": "stretches Cu–O"}, {"frequency_cm-1": 572, "symmetry": "Eu (⊥ c)", "relative_intensity": 93, "raman_active": false, "kinetic_energy": "O 71%, Cu 29%", "motion": "stretches Cu–O"}, {"frequency_cm-1": 613, "symmetry": "A2u (∥ c)", "relative_intensity": 100, "raman_active": false, "kinetic_energy": "O 73%, Cu 25%", "motion": "stretches Cu–O"}, {"frequency_cm-1": 630, "symmetry": "B2u", "relative_intensity": null, "raman_active": false, "kinetic_energy": "O 78%, Cu 22%", "motion": "stretches Cu–O"}]}, "structure": {"origin_choice": 2, "cell": {"a": 5.247, "c": 9.484}, "sites": [["Ca", "4a", 0, 0.75, 0.125], ["Cu", "8d", 0, 0, 0.5], ["O", "8e", 0, 0.25, 0.1141]], "relaxed_in": "r²SCAN", "starting_structure": "a calculated one from the Materials Project"}, "ground_state": {"method": "r²SCAN", "program": "dft", "energy_above_hull_meV_per_atom": 71, "magnetic_order": "none"}, "notes_on_the_results": {"notes": ["By symmetry, the optical modes are A1g + 2B1g + 3Eg, seen in Raman spectra alone; 3A2u + 5Eu, seen in infrared spectra alone; and A1u + B1u + 3B2u, seen in neither.", "The second strongest line, at 572 cm⁻¹, is 93% as strong as the strongest, so a small error could make them change places.", "The Born charges, as means over directions and each element's atoms, are 2.73 for Ca, 0.69 for Cu and −2.05 for O. A line's dipole needn't follow from the mean Born charges, since their principal values run from 0.19 to 1.36 for Cu and from −2.31 to −1.60 for O."]}, "run_times": {"this_property": ["r²SCAN DFPT Γ-point phonons, permittivity and Born charges with their ground state (10 atoms, 5×5×5 k-mesh, further k-points of its own for the field's response): 34 s on 16 vCPUs (AMD EPYC)."]}}